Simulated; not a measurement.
{"formula": "GeSi64", "space_group": "P-43m", "property": "surface energy and work function", "of": {"face": "(1 0 0)", "terminations": ["8 Si, with 8 Si at 1.36 Å, 8 Si at 2.71 Å, 8 Si at 4.07 Å, 8 Si at 5.42 Å, 8 Si at 6.77 Å and 8 Si at 8.14 Å beneath it as cut", "GeSi8, with 8 Si at 1.39 Å beneath it as cut"]}, "method": {"name": "r²SCAN on a slab", "program": "dft", "known_error": "In our r²SCAN tests, work functions were 0.2 eV too low on average and up to 0.7 (37 faces of 16 crystals), and five elements' mean surface energies within 21% of measurement; compounds' are untested."}, "notes": ["The surface stress is rough: in our test on one face of a metal, it went from 0.8 to 1.9 N/m with the mesh and the thickness.", "The cut breaks 13.4 Si–Si (2.36 to 2.44 Å) and 2.5 Ge–Si (2.50 to 2.78 Å) bonds per nm², for the two new faces together.", "The slab's two sides differ, so its energy and stress are their means, and any pair of numbers is in the order of the terminations.", "The slab is bare and stoichiometric. A learned potential (PET-OMat) chose its cut and starting positions, from which r²SCAN relaxed it, with its middle held. A reconstruction may have been missed, and no other thickness was tried."], "caution": "Some of these results are doubtful; see the notes after them.", "values": {"mean_surface_energy_J_per_m2": 1.26, "work_function_eV": null, "mean_tensile_surface_stress_averaged_over_directions_N_per_m": 1.0, "outer_atoms_move_out_from_slab_middle_A": [{"Si": {"least": -0.65, "greatest": 0.09}}, {"Ge": 1.34, "Si": {"least": -0.64, "greatest": 0.07}}]}, "structure": {"cell": {"a": 10.92}, "sites": [["Ge", "1a", 0, 0, 0], ["Si", "4e", 0.1324, 0.1324, 0.1324], ["Si", "4e", 0.2563, 0.2563, 0.2563], ["Si", "4e", 0.6249, 0.6249, 0.6249], ["Si", "4e", 0.7496, 0.7496, 0.7496], ["Si", "6f", 0.2546, 0, 0], ["Si", "6g", 0.2504, 0.5, 0.5], ["Si", "12h", 0.2504, 0.5, 0], ["Si", "12i", 0.1264, 0.1264, 0.6239], ["Si", "12i", 0.3765, 0.3765, 0.1245]], "relaxed_in": "r²SCAN", "starting_structure": "a calculated one from the Open Quantum Materials Database", "slab": {"atoms": 65, "thickness_A": 10.9, "surface_cell": {"a": 10.92, "b": 10.92, "gamma": 90.0}}}, "ground_state": {"method": "r²SCAN", "program": "dft", "energy_above_hull_meV_per_atom": 70, "magnetic_order": "none"}, "notes_on_the_results": {"notes": ["The crystal has next to no gap, but the slab has one of 0.23 eV, and its Fermi level is taken at the middle of that. So its levels are unreliable, and aren't given as values.", "Relaxing forms new Si–Si bonds of 2.30 Å in place of severed ones.", "It moves Ge atoms by up to 1.5 Å, so the values are of a face that has rearranged, and may no longer end as it was cut.", "Another cut of this face gives 1.27 J/m², as the mean of its two sides.", "The remaining notes are on the crystal's structure and ground state.", "The ground state's Fermi level lies about 0.3 eV above a gap of about 0.8 eV, with 2 electrons between them for every 65 atoms."]}, "run_times": {"this_property": ["The learned potential PET-OMat, first guess at the structure, which DFT may not use (65 atoms): 10 s on 4 vCPUs (AMD EPYC).", "The learned potential PET-OMat, screening and relaxations of candidate slabs, 6 runs: from 8 s (at most 112 atoms) to 9.2 min (at most 200 atoms, 6 faces) on 16 vCPUs, summing to 16 min.", "r²SCAN relaxation in a fixed cell, 6 runs (cell with vacuum): from 73 s (65 atoms, 16 k-points, 7 steps) to 5.5 min (130 atoms, 12 k-points, 11 steps) on 16 vCPUs, summing to 18 min.", "r²SCAN single point, 9 runs: from 44 s (65 atoms, 150 k-points) to 2.0 min (130 atoms, 20 k-points, cell with vacuum) on 16 vCPUs (AMD EPYC), summing to 13 min.", "r²SCAN single point with band energies (65 atoms, 25 k-points, bands at 14 k-points, cell with vacuum): 92 s on 16 vCPUs (AMD EPYC).", "Together these used 13 vCPU-hours.", "These runs were for 6 cuts of its faces together."]}}